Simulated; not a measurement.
{"formula": "NdB4", "space_group": "P4/mbm", "property": "relaxed structure and ground state", "method": {"name": "MS2", "program": "VASP 6.6.1", "in_general": "The crystal is relaxed with density functional theory in VASP, a plane-wave PAW code, using MS2, a meta-GGA functional, with spin. DFT starts from a learned potential's guess (PET-MAD or PET-OMat) where that lies near the starting structure, and from the starting structure too where the guess goes far. A few collinear magnetic orders are tried wherever a moment survives, and the relaxation keeps the starting symmetry unless such an order lowers it. All this is at 0 K, for perfectly ordered crystals, without zero-point energy, spin–orbit coupling, a Hubbard U or long-range dispersion forces. VASP gives the energies, forces and stresses, and our own optimiser moves the atoms and the cell, with the stress corrected for the finite cutoff. In our tests, runs on one structure settled in states up to 0.17 eV per atom apart, and volumes were up to 8% too small.", "caveats": ["Holding 4f in the core can leave false steps in formation energy against La and Lu, which keep it in the valence. We haven't measured them in MS2. A frozen 4f shell overstates the lanthanides' contraction. In our r²SCAN tests against measured cells, insulators' volumes were typically 2% too large with Pr or Nd and 1 to 2% too small with Dy to Tm, against 0.5% too large with Y, La or Lu.", "Our PAW files hold the 4f electrons of Nd in the core, as those of a trivalent ion, so its 4f moments and levels are left out unless a method treats that shell by name."]}, "notes": ["Nd is calculated as trivalent, with its 4f electrons held in the core, so their moment and levels are left out.", "Holding 4f in the core can leave false steps in formation energy against La and Lu, which keep it in the valence. We haven't measured them in MS2. A frozen 4f shell overstates the lanthanides' contraction. In our r²SCAN tests against measured cells, insulators' volumes were typically 2% too large with Pr or Nd and 1 to 2% too small with Dy to Tm, against 0.5% too large with Y, La or Lu."], "structure": {"cell": {"a": 7.182, "c": 4.096}, "sites": [["Nd", "4g", 0.1828, 0.6828, 0], ["B", "4e", 0, 0, 0.2047], ["B", "4h", 0.4123, 0.9123, 0.5], ["B", "8j", 0.0386, 0.1745, 0.5]], "relaxed_in": "MS2", "starting_structure": "a measured one from the Crystallography Open Database", "before_relaxation": {"space_group": "P4/mbm", "cell": {"a": 7.178, "c": 4.1}, "sites": [["Nd", "4g", 0.1831, 0.6831, 0], ["B", "4e", 0, 0, 0.2053], ["B", "4h", 0.4114, 0.9114, 0.5], ["B", "8j", 0.0392, 0.1749, 0.5]]}}, "values": {"volume_Å3_per_atom": 10.56, "density_g_per_cm3": 5.89, "formation_energy_eV_per_atom": -0.584, "band_gap_eV": 0.0, "magnetic_order_without_4f_moments": "none"}, "measured": ["Measured at an unlisted temperature: a = 7.178 Å and c = 4.100 Å (Journal of Alloys and Compounds 316, 4, 2001; COD 1511491). The relaxed volume is the same. In the measured cell, the relaxed fractional coordinates put every atom within 0.01 Å of its measured place."], "notes_on_the_results": {"notes": ["Relaxed NdB₄: space group P4/mbm, 20 atoms in the primitive cell, 10.56 Å³ per atom, 5.89 g/cm³", "Neighbours: Nd has 18 B at 2.76 to 3.10 Å and 5 Nd (1 at 3.71 and 4 at 3.72 Å). B1 has 5 B (1 at 1.68 and 4 at 1.76 Å) and 4 Nd at 2.76 Å. B2 has 3 B (2 at 1.74 and 1 at 1.78 Å) and 6 Nd (4 at 2.90 and 2 at 3.10 Å). B3 has 5 B (1 at 1.74, 2 at 1.76 and 2 at 1.82 Å) and 4 Nd (2 at 2.79 and 2 at 2.86 Å).", "Formation energy: −0.584 eV per atom, from double hcp Nd (space group P6_3/mmc) and α-rhombohedral B (space group R-3m).", "Magnetism: no moments survive from a start with parallel spins. Nd's 4f moment is left out, since its 4f electrons are held in the core.", "Band gap (MS2): none, so it is a metal. Its electrons could fill whole bands, but these overlap the next by at least 0.91 eV. The density of states at the Fermi level, averaged over about 0.1 eV, is 0.09 per eV per atom."]}, "run_times": {"this_calculation": ["The learned potential PET-OMat, first guess at the structure, which DFT may not use (20 atoms): 8 s on 4 vCPUs (AMD EPYC).", "VASP, MS2 single point, 2 runs (20 atoms): 95 s (24 k-points, spin-polarised, light settings) and 3.9 min (216 k-points) on 4 vCPUs (AMD EPYC).", "The learned potential PET-OMat, finite-difference Hessian to precondition DFT's relaxation (20 atoms): 10 s on 4 vCPUs (Intel Xeon).", "VASP, MS2 relaxation (20 atoms, 90 k-points, 3 steps): 2.8 min on 16 vCPUs (Intel Xeon).", "VASP, MS2 single point with band energies (20 atoms, 216 k-points, bands at 77 k-points): 4.3 min on 16 vCPUs (AMD EPYC).", "Together these used 2.3 vCPU-hours."]}}